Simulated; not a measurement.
{"formula": "Y2MgCrO6", "space_group": "P-1", "property": "magnetocrystalline anisotropy and orbital moments", "method": {"name": "r²SCAN with spin–orbit coupling, in the projected form, by second variation", "program": "dft", "known_error": "Our tests hardly cover such a crystal, and so don't give its error. r²SCAN has no unique form for spins that can tilt. On 60 random magnets with small cells, in the DFT code but with older PAW data and coarser k-meshes, the spin–orbit part in its multicollinear form, which we trust less, differed from the projected form's by a median of 21%, and had the other sign for 6. In the projected form, second variation came within 10% of self-consistent runs for 56 of the 58 of those that had both."}, "notes": ["These values belong to the calculated collinear order, which may well not be the real one, and another order would have others.", "In the calculated order, spins are parallel out to 5.31 Å, and opposed in all of the Cr–Cr pairs at 5.36 Å and in half at 5.38 Å. The real crystal's pattern can be another.", "Spin–orbit coupling is added to the collinear state by second variation. In r²SCAN the spin moments within atomic spheres are Cr ±1.63 μB. This calculation leaves out the U, so its moments and gap differ from the ground state's. Without spin–orbit coupling, and on a rough k-mesh, the gap is about 0.6 eV.", "The anisotropy is for 0 K, and includes the dipolar energy. We haven't tested the orbital moments against measurements.", "An element's sites are numbered as they come in the structure.", "The remaining notes are on the crystal's structure and ground state.", "r²SCAN+U can choose the wrong magnetic order, or give one to a crystal that really has none."], "caution": "Some of these results are doubtful; see the notes after them.", "structure": {"cell": {"a": 5.314, "b": 5.381, "c": 5.362, "alpha": 91.33, "beta": 119.1, "gamma": 119.15}, "sites": [["Y", "2i", 0.4977, 0.7252, 0.2472], ["Mg", "1a", 0, 0, 0], ["Cr", "1g", 0, 0.5, 0.5], ["O", "2i", 0.1204, 0.3187, 0.8103], ["O", "2i", 0.1299, 0.3216, 0.3238], ["O", "2i", 0.4727, 0.8461, 0.7417]], "relaxed_in": "r²SCAN+U (U = 1 eV on Cr)", "starting_structure": "a calculated one from the Alexandria database"}, "values": {"anisotropy_constant_MJ_per_m3": 0.027, "anisotropy_energy_meV_per_magnetic_atom": 0.019, "easy_axis": "[1 0.99 0.62]", "hard_axis": "[0.36 −0.37 1]", "direction_is_clear_of_the_known_error": false, "orbital_moments_μB": {"spins along [1 0.99 0.62]": {"Cr": -0.038, "O3": 0.002}, "spins along [1 −0.35 −0.30]": {"Cr": -0.037, "O3": -0.001}}}, "ground_state": {"method": "r²SCAN+U", "program": "dft", "energy_above_hull_meV_per_atom": 54, "magnetic_order": "antiferromagnetic", "kind_of_order_is_decided_in_this_method": false}, "notes_on_the_results": {"notes": ["These values may be far off, even in sign, since it is an insulator whose Cr has 2 of one spin's d orbitals, and none of the other's, over 80% full.", "The easiest direction comes out as [1 0.99 0.62]. Spins along [1 −0.35 −0.30] cost 0.0187 meV per magnetic atom more, and along [0.36 −0.37 1], the hardest, 0.2974. The barrier between the first two is K = 0.027 MJ/m³. K is less than semilocal functionals usually miss by in an insulator, so which direction is easier isn't settled.", "In meV per magnetic atom, the energy along [1 −0.35 −0.30] less that along [1 0.99 0.62] is made of +0.0222 from spin–orbit coupling in second variation and −0.0035 from the dipolar fields between the atoms (without a sample's shape). Half the change in each element's spin–orbit energy is Y +0.0022, Mg +0.0000, Cr +0.0155, O +0.0045. That splits what two elements cause together equally between them, and would add up to the first part if second order were exact.", "Orbital moments are means over a site's atoms, projected on orthogonalised (Löwdin) atomic orbitals, in second variation, and positive where parallel to the atom's spin.", "The dipolar part is summed over the spin density of the run without spin–orbit coupling. It leaves out each atom's field on itself, taking an atom to be all the points that lie nearest to it. With touching spheres as the atoms, it would be −0.0028 meV per magnetic atom, in place of −0.0035.", "In its projected form, r²SCAN sees the spin density only along the direction that is being tested, so a tilt of the spins away from that direction has no exchange field.", "The finest k-mesh has 600 points, with a smearing of 0.05 eV. The directions are compared by their free energies at that smearing. The PAW data and the cutoff, of 594 eV, are the defaults of the DFT code.", "The remaining notes are on the crystal's structure and ground state.", "Another structure of this formula, one from our own calculations in space group P2_1/c, lies 51 meV per atom below the crystal.", "The magnetic order is undecided, since the lowest states are too close to rank with confidence.", "The gap depends on the order: in r²SCAN+U and on the same k-points, another state, with a net moment of 2.0 μB per formula unit, has a gap that is 0.29 eV narrower.", "In our tests on oxides of tetravalent or pentavalent Cr, so narrow a gap in r²SCAN with a U was typically a quarter of HSE06's. So it may be several times too narrow, though the only one that we could set against measurement was too wide."]}, "run_times": {"this_property": ["r²SCAN single point (20 atoms, 75 k-points, spin-polarised): 32 s on 4 vCPUs (Intel Xeon).", "NumPy and SciPy, dipolar sum over the spin density: 8 s on 4 vCPUs (Intel Xeon).", "r²SCAN single point with force-theorem magnetic anisotropy, continued from the converged state (20 atoms, 75 k-points, 600-point k-mesh for the non-self-consistent bands, spin-polarised): 6.6 min on 4 vCPUs (Intel Xeon).", "Together these used 29 vCPU-minutes."]}}